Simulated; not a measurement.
{"formula": "Ba2AlNbO6", "space_group": "Fm-3m", "property": "doping limits", "method": {"name": "r²SCAN supercells of the charged native defects, at one k-point, relaxed in VASP, given their energies by single points in our DFT code, corrected for their size, and set against HSE06's band edges", "program": "VASP 6.6.1 for the supercells' structures, with our DFT code for their energies, our DFT code for the band edges and the permittivity, and pydefect 0.10.1 for the correction", "known_error": "Where two crystals' limits differed by 0.75 eV or more, the one with the lower value had reached the higher measured carrier density in 26 of 26 p-type pairs, mostly against three oxides, and 36 of 47 n-type ones, and in wide gaps the limits can be too hopeful by 0.7 eV or more. Those tests had VASP's energies for the supercells, and not our DFT code's. The cells weren't relaxed again in our DFT code, which would usually change the energies only slightly."}, "notes": ["A limit is the Fermi level at which the first of these native defects costs nothing, and says nothing of whether a dopant dissolves or is shallow.", "The remaining notes are on the crystal's structure and ground state.", "In a wide-gap oxide of Ti, V, Nb, Ta, Mo or W, the gap in r²SCAN is typically 0 to 15% below the measured edge of absorption, by our tests."], "caution": "Some of these results are doubtful; see the notes after them.", "structure": {"cell": {"a": 7.976}, "sites": [["Ba", "8c", 0.25, 0.25, 0.25], ["Al", "4a", 0, 0, 0], ["Nb", "4b", 0.5, 0.5, 0.5], ["O", "24e", 0.2476, 0, 0]], "relaxed_in": "r²SCAN", "starting_structure": "a calculated one from the Alexandria database"}, "values": {"host_band_gap_eV": 4.49, "p_type_limit_above_valence_band_eV": 1.74, "n_type_limit_below_conduction_band_eV": 0.3, "growth_for_these_limits": "the best for each doping", "are_only_lower_bounds": true}, "ground_state": {"method": "r²SCAN", "program": "our DFT code", "energy_above_hull_meV_per_atom": 10, "magnetic_order": "none"}, "notes_on_the_results": {"notes": ["The limits are from vacancies of Ba, Al, Nb and O; interstitial Ba, Al, Nb and O; the antisites O on Ba, O on Al, O on Nb, Ba on O, Al on O, Al on Ba, Nb on O, Nb on Ba, Nb on Al and Al on Nb. Net charges are in brackets, with any spin. With its electrons paired, each is taken at its usual charges, or, if it has none, at growing charges of both signs, up to one that is too great for it, and beyond 4 only as far as its ions' full charges lead. Unpaired electrons are tried where one of those states has a level for them. A listed state needn't be the defect's stable one anywhere in the gap, and at a high charge may include carriers that the host traps beside it. The supercell has 60 atoms, and its images lie 9.8 Å apart. There, at one mean-value k-point, away from Γ, VASP relaxed 114 defect structures with PBEsol, and then, with r²SCAN, each defect's best at each charge that it held. A relaxation stops, often at its first step in the second functional, once it is predicted to gain under 4 meV more in the first or 8 meV in the second, and that gain is counted. One that runs out of steps may have up to 50 meV left. The size correction (after Kumagai and Oba) uses a static permittivity of 28.", "Aligned by the mean electrostatic potential, HSE06's valence-band top lies 0.78 eV below r²SCAN's, and its conduction-band bottom 0.31 eV above r²SCAN's, whose gap is 3.40 eV with the supercell's settings. HSE06 can make a gap this wide too narrow, and both limits too hopeful. In our tests the limits were up to 0.7 eV too hopeful in main-group oxides and nitrides, and the gaps fell shortest in salts, while those of titanates and a tantalate were about right. The chemical potentials are bounded by the crystal's competing phases, calculated in our DFT code with r²SCAN at 0 K, and by O₂ at 1000 K and 1 bar, with free energies from CODATA and the NIST-JANAF tables. Any lower form of its own formula is ignored. These energies put the crystal 10 meV per atom above its competing phases of other formulas, which is within the functional's error, so it is taken as level with them, which narrows the chemical potentials' range or fixes them.", "The formation energies and limits are from single points in our DFT code with r²SCAN, at the same k-point, on the structures that VASP relaxed in that functional. The elements' energies are our DFT code's too, as the chemical potentials are. The structures, the spins and the orbitals that decide which states count are VASP's. So are r²SCAN's own gap and band edges above, and the energy by which the perfect crystal traps a carrier, which therefore compares only roughly with the energies here. For O on Nb (+, spin 1) and O on Nb (2+, spin 3/2) our DFT code didn't reach VASP's electronic state, so the energy is VASP's, plus the two codes' difference at that defect's nearest other charge, if it has one.", "p-type limit: 1.74 eV, counted from the valence-band top into the gap. With the Fermi level there, Nb on Al (2+) costs nothing. This is with chemical potentials, counted from the elements at 0 K, of −4.75 eV for Ba, −7.07 eV for Al, −9.20 eV for Nb and −1.10 eV for O, in equilibrium with O₂ gas at 1000 K and 1 bar, solid BaAl₂O₄ from the Materials Project, solid Ba₅Nb₄O₁₅ from the Materials Project and solid Ba₄AlNbO₈ (structure by analogy). The limit depends on how stable solid Ba₄AlNbO₈ really is, for which only a predicted structure was used.", "In that growth, with the Fermi level at the valence-band top, the formation energies, in the order in which the donors would pin it, are −3.48 eV for Nb on Al (2+), −1.77 eV for the O vacancy (2+), an uncertain amount for Al on O (5+), an uncertain amount for Nb on O (7+), 0.24 eV for Nb on Al (+, spin 1/2), 1.07 eV for interstitial Al (3+), 1.22 eV for Nb on Ba (3+), 2.39 eV for interstitial Nb (5+), an uncertain amount for Nb on O (6+, spin 1/2), 3.38 eV for Ba on O (4+), an uncertain amount for Al on O (4+, spin 1/2), 4.69 eV for interstitial Nb (4+, spin 1/2), an uncertain amount for Nb on O (5+), 1.57 eV for the O vacancy (+, spin 1/2), 3.42 eV for Nb on Ba (2+, spin 1/2), 8.03 eV for Nb on O (4+, spin 1/2), 6.39 eV for Al on O (3+), 6.69 eV for Ba on O (3+, spin 1/2), 7.48 eV for interstitial Ba (3+, spin 1/2), 5.71 eV for O on Nb (2+, spin 3/2), 3.03 eV for Al on Ba (+), 10.92 eV for Nb on O (3+), 8.13 eV for interstitial Ba (2+), 9.92 eV for Al on O (2+, spin 1/2), 10.60 eV for Ba on O (2+), 5.44 eV for O on Al (+), 6.72 eV for O on Nb (+, spin 1), 14.19 eV for Nb on O (2+, spin 1/2), 13.97 eV for Al on O (+) and 17.86 eV for Nb on O (+, spin 1). Where an amount is called uncertain, the potentials at the distant atoms, on which its correction for the supercell's size is aligned, disagree among themselves. Nb on Al (2+) has 6 O at 1.99 Å, where Al had 6 O at 1.97 Å.", "n-type limit: 0.30 eV, counted from the conduction-band bottom into the gap. With the Fermi level there, the Al vacancy (3−) costs nothing. By HSE06's edges that is too near the edge to tell whether n-type doping is hindered. This is with chemical potentials, counted from the elements at 0 K, of −1.46 eV for Ba, −2.15 eV for Al, −1.00 eV for Nb and −4.38 eV for O, in equilibrium with solid BaAl₂O₄ from the Materials Project, solid Ba₅Nb₄O₁₅ from the Materials Project, solid Ba₄AlNbO₈ (structure by analogy) and solid Ba₇Nb₆O₂₁ (structure by analogy). The limit depends on how stable solid Ba₄AlNbO₈ and solid Ba₇Nb₆O₂₁ really are, for which only a predicted structure was used.", "In that growth, with the Fermi level at the conduction-band bottom, the formation energies, in the order in which the acceptors would pin it, are −0.90 eV for the Al vacancy (3−), −0.26 eV for Al on Nb (2−), 0.68 eV for the Nb vacancy (5−), 0.84 eV for the Ba vacancy (2−), an uncertain amount for O on Ba (4−), 3.33 eV for the Nb vacancy (4−, spin 1/2), 7.13 eV for O on Al (5−), 7.17 eV for O on Nb (5−), 6.51 eV for O on Al (4−, spin 1/2), 5.57 eV for O on Al (3−), 8.69 eV for O on Nb (4−, spin 1/2), 4.61 eV for interstitial O (2−), 2.98 eV for Al on Nb (−, spin 1/2), 6.87 eV for O on Ba (2−), 11.46 eV for Nb on O (3−), 11.54 eV for O on Nb (3−), 8.42 eV for O on Al (2−, spin 1/2), 10.99 eV for Nb on O (2−, spin 1/2), 5.60 eV for interstitial O (−, spin 1/2), 13.37 eV for O on Nb (2−, spin 1/2), 9.85 eV for O on Ba (−, spin 1/2), 10.02 eV for Nb on O (−, spin 1), 10.04 eV for Al on O (−), 11.51 eV for O on Al (−) and 16.30 eV for O on Nb (−, spin 1). Where an amount is called uncertain, the potentials at the distant atoms, on which its correction for the supercell's size is aligned, disagree among themselves. Where a defect costs more at a greater charge, by these energies it never takes that charge with the Fermi level in the gap. Around the Al vacancy (3−), its 6 nearest O (at first 1.97 Å away) move about 0.2 Å outwards.", "O on Ba (2+), O on Ba (+), O on Al (3+), O on Al (2+), O on Nb (3+) and O on Ba (3−) are left out, since each doesn't hold that charge here, and takes electrons from the valence band or from distant atoms. O on Nb (7−), O on Nb (6−), Ba on O (2−), Ba on O (−), Al on O (3−) and Al on O (2−) are left out, since each doesn't hold that charge here, and gives electrons to the conduction band or to distant atoms. Whether a defect holds a charge was tested only in PBEsol or r²SCAN, so a state that is left out might be held with the Fermi level between r²SCAN's band edge and HSE06's. The n-type limit lies beyond r²SCAN's own band edge, so such a state could pin the Fermi level sooner.", "A self-trapped electron in the perfect crystal, which isn't counted here, costs nothing with the Fermi level 0.45 eV below the conduction-band bottom, by VASP, so it may pin the Fermi level there first."]}, "run_times": {"this_property": ["Our DFT code, r²SCAN single point (10 atoms, 4×4×4 k-mesh): 4 s on 4 vCPUs (AMD EPYC).", "Our DFT code, HSE06 single point (10 atoms, 4×4×4 k-mesh): 10 s on 16 vCPUs (AMD EPYC).", "Our DFT code, r²SCAN single point with band energies (10 atoms, 5×5×5 k-mesh, bands at 4 k-points): 6 s on 4 vCPUs (AMD EPYC).", "Our DFT code, r²SCAN DFPT Γ-point phonons, permittivity and Born charges with their ground state (10 atoms, 4×4×4 k-mesh, further k-points of its own for the field's response): 22 s on 4 vCPUs (AMD EPYC).", "pydefect, finite-size charge corrections, 176 runs: 1 to 3 s each on 4 vCPUs, summing to 6.2 min.", "Our DFT code, r²SCAN single point, 56 runs (1 k-point): from 14 s (60 atoms, charged cell) to 3.4 min (59 atoms, spin-polarised, charged cell) on 4 vCPUs (Intel Xeon), summing to 40 min.", "Its runs, timed or not, include those on the perfect crystal, and any on an element, but not those behind its hull of competing phases."]}}